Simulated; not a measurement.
{"property": "binding of a point defect to a dislocation", "host": "GaN", "host_structure": "wurtzite", "dislocation": "threading edge (a-type) dislocation", "burgers_vector": "1/3⟨11-20⟩, 3.18 Å long", "line": "[0001]", "glide_plane": "{1-100}", "form": "8 ring (rings as seen along the line), which in r²SCAN lies 0.12 eV/Å above the lowest form found", "defect": "interstitial O", "series": ["Interstitials at the threading edge (a-type) dislocation (8 ring) in GaN, by defect", "Interstitial O at the dislocations of GaN, by dislocation"], "definition": "The defect's energy in the perfect crystal less that at its best place found at the core, each over the same cell without it, so that a positive value means attraction. The defect is defined by the atoms added and removed, and may take any shape. The main value has the Fermi level at the middle of each method's own gap, and on each side the charge that HSE06 makes stable there, among those found. The cores' own bands keep their filling.", "cell": "A periodic cell of 680 atoms, 10.4 Å long along the line, has two straight dislocations of opposite sign. Each lies 18 Å from the nearest other, and the cell was strained to cancel its mean stress, except along the line. One dislocation takes the defect.", "method": "Plane-wave PAW DFT in our DFT code, at 0 K, with no vibrations or spin–orbit coupling. Every run has a cutoff of 330 eV (the middle of its fade, and below the program's default for many elements) and Gaussian smearing of 0.01 eV. r²SCAN relaxed the structures, at its own lattice. The values in HSE06 and a dielectric-dependent r²SCAN hybrid (18.4% exact exchange, which is 1/ε∞ in r²SCAN) are single points on those. Each supercell's energy follows our DFT code's search for lower electronic states, magnetic ones included. The reference is a perfect supercell of 672 atoms with the same length along the line. Forces are under 0.02 eV/Å, at the k-point (¼, ¼, ¼). Charged cells have Kumagai and Oba's correction, with r²SCAN's static permittivity (a mean of 9.9), and the two cells are aligned by the potential at the atoms farthest from the cores. A charge counts only where our own test finds its carriers bound to the defect, and not spread through the cell or along a core. A carrier that only a hybrid's own relaxation would trap is missed.", "search": "At the core the learned potential PET-MAD made 96 relaxations, from unlike hollows and other places and from random leaps. At each charge of the main search another learned potential relaxed 76 starts. In 280 more in all, the interstitial had changed places with a near atom. DFT relaxed 32 structures: the lowest of those, and at other charges its own lowest and some with a bond opened. The perfect crystal was searched likewise, with 25 in DFT.", "known_errors": "This kind of calculation missed its small check against measurements. In Si, r²SCAN binds neutral O 44% and neutral B 90% more strongly than measured, and neutral Au 53% more weakly, though measurements average over sites. A weaker check of sites, mostly against images of nitride alloys, passed with 9 of 10: in eight cases in GaN, AlN and diamond (four from one experiment) r²SCAN puts the solute on the observed side of the core, as its size alone would, and in GaN it picks the dislocation that gathers more Al, but not the one that gathers more Mg. Binding energies in other hosts, and the charge levels, are unchecked. In 15 repeats, a cell with 1.8 times the atoms changed r²SCAN's binding by 0.025 eV (3%) on average, and by up to 0.08 eV (20%) for a charged dopant in GaAs. In 5, a longer line changed it by 0.016 eV (1%) on average. In 29 random cases, two searches from different seeds, one twice as wide and neither with exchanges of atoms, gave main values within 0.05 eV in 25. For a vacancy and an interstitial in SiC they differed by 0.6 and 0.7 eV (19 and 66%). In 6 cases the energy at some charge differed by over 0.1 eV, so the other charges and the levels are less sure. On 67 bindings in 14 semiconductors, r²SCAN in VASP differed by 0.024 eV (2%) on average, and at most by 0.18 eV (43%), for Cu in InP. That leaves out five in which VASP ended in another spin state, and those in which it gave no value. In 58 tests of r²SCAN, PBEsol and RPBE on small cells, these settings gave forces within 0.5% of those at 600 eV with the default cores.", "doubts": ["Some of these results are doubtful; see the notes after them."], "charge": {"at_the_core": 0, "in_the_perfect_crystal": 0}, "binding_energy_eV": {"r²SCAN": 5.37, "HSE06": 5.29, "dielectric-dependent r²SCAN hybrid": 5.16}, "agreement": "All find attraction. They span 0.21 eV, or 4% of their mean size.", "by_charge": {"+2": {"r²SCAN at the core": "3 Ga at 1.86–1.87 Å, 0.0 μB", "r²SCAN in the perfect crystal": "4 Ga at 2.02–2.04 Å, 2.0 μB", "binding_eV": {"r²SCAN": 4.34, "HSE06": 4.4}}, "+1": {"r²SCAN at the core": "3 Ga at 1.85–1.88 Å, 1.0 μB", "r²SCAN in the perfect crystal": "4 Ga at 1.97–2.12 Å, 1.0 μB", "binding_eV": {"r²SCAN": 5.01, "HSE06": 5.0}}, "0": {"r²SCAN at the core": "3 Ga at 1.84–1.89 Å, 0.0 μB", "r²SCAN in the perfect crystal": "1 N + 2 Ga at 1.46–1.93 Å, 0.0 μB", "binding_eV": {"r²SCAN": 5.37, "HSE06": 5.29}}, "−1": {"r²SCAN at the core": "3 Ga at 1.86–1.89 Å, 1.0 μB", "r²SCAN in the perfect crystal": "3 Ga + 1 N at 1.81–2.12 Å, 1.0 μB, and metastable, as freeing carriers to a band gains 0.37 eV"}, "−2": {"r²SCAN at the core": "3 Ga at 1.86–1.89 Å, 0.0 μB", "r²SCAN in the perfect crystal": "3 Ga at 1.88 Å, 0.0 μB", "binding_eV": {"r²SCAN": 5.88, "HSE06": 5.99}}}, "charge_levels": {"about": "Transitions between the charges that count, in eV above the perfect crystal's valence edge, so with no shallow, hydrogen-like ones. HSE06 has only the charges that r²SCAN makes stable, or nearly so, in or near its gap, at the core or in the crystal. The core's are given only within the window in which the clean core stays neutral, as judged by the clean array's bands and by opening or forming a bond to trap two carriers, with like trials of one. Here it's narrowed by a deeper trap, which separate runs found by relaxing a guest's charged form without the guest.", "r²SCAN": {"crystal's_gap": 2.37, "in_the_perfect_crystal": {"+2/+1": 0.99, "+1/0": 1.01, "0/−2": 2.14}, "window": [0.5, 2.03], "at_the_core": {"+1/0": 0.64, "0/−2": 1.88}, "binding_eV_with_the_Fermi_level_at_the_window's_ends": [4.51, 5.67]}, "HSE06": {"crystal's_gap": 3.21, "in_the_perfect_crystal": {"+2/+1": 1.5, "+1/0": 1.5, "0/−2": 2.81}, "window": [0.65, 2.76], "at_the_core": {"+2/+1": 0.9, "+1/0": 1.2, "0/−2": 2.47}, "binding_eV_with_the_Fermi_level_at_the_window's_ends": [4.4, 5.88]}}, "by_place": {"about": "r²SCAN's binding at each unlike place that it relaxed, with the charge 0 there and in the perfect crystal. ", "columns": ["x from the core's middle (Å)", "y", "the clean site's volume (% over the crystal's)", "nearest atoms", "binding (eV)"], "rows": [[-3.0, -0.5, -1.7, "3 Ga at 1.84–1.89 Å", 5.37], [-0.2, -0.6, -2.2, "3 Ga at 1.84–1.89 Å", 5.27], [-0.2, -0.5, 0.2, "3 Ga at 1.86–1.90 Å", 5.1], [0.9, 1.4, 9.4, "1 N at 1.48 Å", 3.82], [2.2, 1.4, 6.5, "1 N at 1.49 Å", 3.71], [0.4, 2.1, 11.7, "1 N + 1 Ga at 1.48–1.94 Å", 2.94]]}, "structures_in_r²SCAN": {"about": "Of the main states. Atoms are given in Å from the guest, with z along the line, and at the core y normal to {1-100}. The crystal's nearest neighbours are 1.95 Å apart. An interstitial's clean site is the six nearest atoms of the clean cell. A Löwdin charge depends on its basis, and suits only a comparison of the two places.", "clean_core": {"period_ang": 5.18, "in_5.18_ang_of_line": {"rings_of_3_4_5_or_7_atoms": {}, "atoms_without_their_four_usual_neighbours": {"Ga bonded to 3 N": 1, "N bonded to 3 Ga": 1}}, "shortest_and_longest_bonds_ang": {"Ga–N": [1.82, 2.22]}, "least_and_greatest_bond_angle_deg": [90, 129]}, "at_the_core": {"ang_from_the_core's_middle": 3.1, "side": "the extra half-plane's (compressed)", "clean_site's_Voronoi_volume_percent_over_the_crystal's": -1.7, "electron's_potential_energy_at_the_clean_site_over_the_far_atoms'_eV": 0.06, "nearest_atoms": "3 Ga at 1.84–1.89 Å", "host_atoms_that_moved_over_0.3_bonds": 6, "Lowdin_charge_e": -0.7, "moment_added_to_the_cell_muB": 0.0, "atoms": ["O 0.00 0.00 0.00", "Ga -1.57 -0.67 0.69", "Ga 1.42 -1.01 0.63", "Ga 0.08 0.19 -1.88", "Ga 1.93 1.85 0.39", "N 2.72 0.13 -0.14", "N 0.92 1.93 -1.76", "N -2.85 0.55 0.01", "N -1.55 -2.46 -0.02", "N -1.44 -0.56 2.60", "N 1.38 -1.01 2.51", "N -1.48 -0.60 -2.60", "N 1.40 -2.75 -0.08", "N 1.37 -0.97 -2.69", "N -0.84 3.14 0.09", "Ga 0.17 0.27 3.25", "Ga 2.79 0.09 -2.05", "Ga -2.85 0.56 -1.94", "Ga -1.54 -2.45 -1.96", "Ga -2.48 2.38 0.64"]}, "in_the_perfect_crystal": {"nearest_atoms": "1 N + 2 Ga at 1.46–1.93 Å", "host_atoms_that_moved_over_0.3_bonds": 0, "Lowdin_charge_e": -0.46, "moment_added_to_the_cell_muB": 0.0, "relaxation_volume_from_the_cell's_pressure_ang3": 10.5, "atoms": ["O 0.00 0.00 0.00", "N -0.70 0.40 1.22", "Ga -0.52 0.30 -1.72", "Ga 1.17 -0.68 1.38", "N 1.13 -0.65 -2.08", "Ga -0.59 2.28 1.41", "Ga -2.26 -0.63 1.41", "N 1.08 -2.48 0.68", "N 2.69 0.31 0.68", "Ga 1.06 -2.43 -1.29", "Ga 2.63 0.30 -1.29", "N -0.56 2.19 -1.98", "N -2.18 -0.61 -1.98", "N 1.03 3.07 0.68", "N -2.15 -2.42 0.68", "Ga 1.03 3.06 -1.28", "Ga -2.14 -2.42 -1.28"]}}, "notes_on_the_results": {"doubts": ["With the guest taken out again, with or without one displaced atom put back on its site, the dislocation relaxed up to 0.09 eV below the clean cell in r²SCAN. In every method such a fall is taken off the binding of each state whose core has changed in that way, which for the main one is 0.09 eV in r²SCAN, 0.27 eV in HSE06 and 0.65 eV in the dielectric-dependent r²SCAN hybrid. A state that is only about halfway there is unsure by the whole fall, and a level includes any difference between its two charges' falls.", "Atoms over two bonds from the defect moved by up to 1.0 Å, so the core has shifted or been rebuilt, and the value holds for one defect in each 10 Å of line."]}, "run_times": ["r²SCAN relaxation of the host alone in the dipole's cell, with a search for lower electronic states, in our DFT code (680 atoms): 1,029 s on 32 vCPUs (AMD EPYC).", "a search of a defect's sites and shapes, with the learned potential PET-MAD, 2 runs (672 to 680 atoms): 550 to 580 s each on 16 vCPUs (AMD EPYC).", "r²SCAN relaxation of the defect in the dipole's cell, with a search for lower electronic states, in our DFT code, 32 runs (681 atoms): 41 to 204 s each on one H100.", "relaxations with a learned potential, and not DFT, 19 runs (673 to 681 atoms): 9 to 51 s each on one shared H100.", "r²SCAN relaxation of the host after the guest has left, in the dipole's cell, with a search for lower electronic states, in our DFT code, 11 runs (680 atoms): 42 to 61 s each on one H100.", "HSE06 single point of the defect in the dipole's cell, with a search for lower electronic states, in our DFT code, 5 runs (681 atoms): 95 to 113 s each on one H100.", "HSE06 single point of the host alone in the dipole's cell, with a search for lower electronic states, in our DFT code (680 atoms): 77 s on one H200.", "HSE06 single point of the host after the guest has left, in the dipole's cell, with a search for lower electronic states, in our DFT code (680 atoms): 93 s on one H100.", "r²SCAN relaxation of carriers that the clean core traps, in the dipole's cell, with a search for lower electronic states, in our DFT code, 2 runs (680 atoms): 3,060 to 13,334 s each on 32 vCPUs (AMD EPYC).", "r²SCAN relaxation of carriers that the clean core traps, in the dipole's cell, with a search for lower electronic states, in our DFT code, 7 runs (680 atoms): 47 to 89 s each on one H100.", "HSE06 single point of carriers that the clean core traps, in the dipole's cell, with a search for lower electronic states, in our DFT code (680 atoms): 86 s on one H100.", "dielectric-dependent r²SCAN hybrid single point of the defect in the dipole's cell, with a search for lower electronic states, in our DFT code (681 atoms): 111 s on one H100.", "dielectric-dependent r²SCAN hybrid single point of the host alone in the dipole's cell, with a search for lower electronic states, in our DFT code (680 atoms): 110 s on one H100.", "dielectric-dependent r²SCAN hybrid single point of the host after the guest has left, in the dipole's cell, with a search for lower electronic states, in our DFT code (680 atoms): 111 s on one H100.", "r²SCAN relaxation of the host alone in the perfect supercell, with a search for lower electronic states, in our DFT code (672 atoms): 531 s on 32 vCPUs (AMD EPYC).", "r²SCAN relaxation of the defect in the perfect supercell, with a search for lower electronic states, in our DFT code, 25 runs (673 atoms): 39 to 319 s each on one H100.", "HSE06 single point of the defect in the perfect supercell, with a search for lower electronic states, in our DFT code, 4 runs (673 atoms): 89 to 103 s each on one H100.", "HSE06 single point of the host alone in the perfect supercell, with a search for lower electronic states, in our DFT code (672 atoms): 81 s on one H100.", "dielectric-dependent r²SCAN hybrid single point of the defect in the perfect supercell, with a search for lower electronic states, in our DFT code (673 atoms): 108 s on one H100.", "dielectric-dependent r²SCAN hybrid single point of the host alone in the perfect supercell, with a search for lower electronic states, in our DFT code (672 atoms): 99 s on one H200."]}